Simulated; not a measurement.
{"formula": "MnTiV4O12", "space_group": "C2", "property": "relaxed structure and formation energy", "method": {"name": "r²SCAN+U (U = 1.7 eV on Mn, 1.4 eV on Ti and 1 eV on V)", "program": "dft", "known_error": "On oxides and halides with a U in our tests, it missed measured formation enthalpies by 0.03 eV per atom and volumes by 1% on average. Its competing phases and elements may have used any of our builds. Put on one zero, their energies agreed within 0.13 meV per atom in nine of ten, but about one magnetic run in fifty ended in another state."}, "notes": ["The hull is built from a list of measured and predicted phases of these elements, in the same method. Most of those were relaxed by a learned potential and then loosely by DFT, which in a few left the potential's cell as it was.", "The energies of the metals with a U, and of O₂, F₂ and Cl₂, each have a shift that is fitted to measured formation enthalpies.", "A label such as V1 counts that element's sites, in the structure's order.", "The formation energy is relative to Mn's fitted energy, Ti's fitted energy, V's fitted energy and O₂'s fitted energy.", "Our list of phases has no other structure of this formula, so none was compared.", "Its gap is called direct or indirect in the zone of the magnetic cell, which is twice as large as the crystal's primitive cell and folds its bands.", "In our tests on oxides, the gap in r²SCAN with a U missed measured ones by 0.5 eV on average, and was about as often too wide as too narrow.", "r²SCAN+U can choose the wrong magnetic order, or give one to a crystal that really has none."], "caution": "Some of these results are doubtful; see the notes after them.", "structure": {"cell": {"a": 10.503, "b": 8.955, "c": 5.562, "beta": 107.85}, "sites": [["Mn", "2a", 0, -0.0131, 0], ["Ti", "2b", 0, 0.1646, 0.5], ["V", "4c", 0.2193, 0.6828, 0.0512], ["V", "4c", 0.2197, 0.4779, 0.5696], ["O", "4c", 0.1051, 0.0189, 0.3983], ["O", "4c", 0.1082, 0.1595, 0.8615], ["O", "4c", 0.1272, 0.3224, 0.4703], ["O", "4c", 0.162, 0.5841, 0.2539], ["O", "4c", 0.1545, 0.6196, 0.7461], ["O", "4c", 0.1835, 0.8696, 1.0763]], "relaxed_in": "r²SCAN+U (U = 1.7 eV on Mn, 1.4 eV on Ti and 1 eV on V)", "before_relaxation": {"source": "a calculated one from the Materials Project", "space_group": "C2", "cell": {"a": 10.316, "b": 9.332, "c": 5.808, "beta": 110.57}, "sites": [["Mn", "2a", 0, 0, 0], ["Ti", "2b", 0, 0.1881, 0.5], ["V", "4c", 0.2048, 0.6806, 0.0025], ["V", "4c", 0.2082, 0.4935, 0.4953], ["O", "4c", 0.1102, 0.0243, 0.3982], ["O", "4c", 0.1117, 0.1679, 0.8592], ["O", "4c", 0.1286, 0.3202, 0.4651], ["O", "4c", 0.1343, 0.5863, 0.1937], ["O", "4c", 0.1513, 0.6056, 0.7058], ["O", "4c", 0.1557, 0.8551, 0.9848]]}}, "values": {"formation_energy_eV_per_atom": -2.48, "energy_above_hull_meV_per_atom": 58, "band_gap_eV": 1.28, "gap_is_direct": false, "least_direct_gap_eV": 1.31, "density_g_per_cm3": 3.33, "volume_Å3_per_atom": 13.83, "magnetic_order": "antiferromagnetic", "kind_of_order_is_decided_in_this_method": false, "net_moment_μB_per_formula_unit": 0.0, "dimensions_of_bonding": 3, "is_polar": true, "nearest_neighbours_Å": {"V–O": 1.68, "Ti–O": 1.9, "Mn–O": 2.12}, "neighbours": {"Mn": "6 O (2 at 2.12, 2 at 2.17 and 2 at 2.19 Å)", "Ti": "6 O (2 at 1.90, 2 at 1.98 and 2 at 1.99 Å) [TiO₆ octahedron, angles 84 to 97°]", "V1": "4 O at 1.68 to 1.74 Å [VO₄ tetrahedron]", "V2": "5 O at 1.69 to 2.15 Å [VO₅ trigonal bipyramid]", "O1 and O2": "1 V at 1.74 to 1.83 Å, 1 Ti at 1.90 to 1.98 Å and 1 Mn at 2.17 to 2.19 Å", "O3": "1 V at 1.69 Å and 1 Ti at 1.99 Å (V–O–Ti 153°)", "O4": "2 V at 1.68 and 1.92 Å (143° apart)", "O5": "2 V at 1.72 and 1.86 Å (130° apart)", "O6": "2 V at 1.73 and 2.15 Å and 1 Mn at 2.12 Å"}, "shortest_distances_of_other_pairs_Å": {"Mn–V": 3.18, "Mn–Ti": 3.2, "Ti–V": 3.23, "V–V": 3.25}, "lowest_mixture_of_other_formulas": [{"formula": "MnV2O6", "space_group": "C2/m", "share_of_atoms": 0.5, "formation_energy_eV_per_atom": -2.333, "structure_is_from": "the Materials Project"}, {"formula": "VO2", "space_group": "P2_1/c", "share_of_atoms": 0.333, "formation_energy_eV_per_atom": -2.465, "structure_is_from": "our own calculations"}, {"formula": "TiO2", "space_group": "I4_1/amd", "share_of_atoms": 0.167, "formation_energy_eV_per_atom": -3.301, "structure_is_from": "the Materials Project"}], "energy_above_that_mixture_meV_per_atom": 58}, "notes_on_the_results": {"notes": ["DFT reaches this structure both by itself and after a learned potential has taken the relaxation's first steps. No distortion of lower symmetry was looked for, except any that an order of spins or orbitals brings, so the crystal may be unstable against one.", "The crystal's relaxation moved far from the starting structure.", "Through its 6 O, Mn shares edges with 2 Ti and 2 V, and corners with 4 V. Through its 6 O, Ti shares edges with 2 Mn, and corners with 6 V. Through its 4 O, V1 shares corners with 2 Mn, 1 Ti and 3 V (V–O–V 117 to 143°). Through its 5 O, V2 shares an edge with 1 Mn, and corners with 2 Ti and 3 V (V–O–V 117 to 143°).", "The TiO₂ in the mixture lies 8 meV per atom below its usual form, which is in space group P4_2/mnm (COD 9001681).", "The magnetic order is undecided, since the lowest states are too close to rank with confidence.", "The gap depends on the order: in r²SCAN+U and on the same k-points, another state, with a net moment of 7.0 μB per formula unit, has a gap that is 0.27 eV narrower.", "Occupations of the d shells' natural orbitals, out of 1 for each spin, with U = 1.7 eV on Mn and 1.4 eV on Ti and 1 eV on V: Mn, majority 0.99 × 3, 0.97 × 2 and minority 0.09, 0.08, 0.04, 0.03 × 2; Ti, majority 0.30, 0.29, 0.18, 0.16, 0.15 and minority 0.29, 0.28, 0.17, 0.15, 0.14; V1, majority 0.37, 0.35, 0.34, 0.30, 0.28 and minority 0.35, 0.34, 0.33, 0.28, 0.26; V2, majority 0.95, 0.34, 0.31, 0.26, 0.23 and minority 0.30, 0.26, 0.23, 0.19, 0.10.", "The electrons with a U may settle in several states, and this is the lowest that a search found in this cell."]}, "run_times": {"relaxation_and_ground_state": ["The learned potential PET-OMat, first guess at the structure, which DFT may not use (18 atoms): 10 s on 4 vCPUs (AMD EPYC).", "r²SCAN+U single point, 9 runs (18 atoms, spin-polarised): from 19 s (36 k-points, light settings) to 32 s (36 k-points) on 4 vCPUs, summing to 3.8 min.", "r²SCAN+U single point, 19 runs (spin-polarised): from 13 s (36 atoms, 18 k-points, light settings) to 68 s (72 atoms, 16 k-points, light settings) on 16 vCPUs, summing to 8.4 min.", "r²SCAN+U search for the lowest filling of the orbitals, 3 runs (spin-polarised, light settings): from 21 s (36 atoms, 6 k-points) to 53 s (18 atoms, 12 k-points) on 4 vCPUs (AMD EPYC), summing to 2.0 min.", "r²SCAN+U relaxation, 3 runs (18 atoms, spin-polarised): from 30 s (36 k-points, 11 steps) to 59 s (90 k-points, 11 steps) on 16 vCPUs (AMD EPYC), summing to 2.2 min.", "r²SCAN+U single point with band energies, 3 runs (36 atoms, 84 k-points, spin-polarised): from 73 s (bands at 60 k-points) to 2.1 min (bands at 41 k-points) on 16 vCPUs, summing to 4.8 min.", "Together these used 4.5 vCPU-hours."]}}